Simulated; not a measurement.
{"formula": "Nb6PtSb", "space_group": "Pm-3", "property": "orbital make-up of the electronic states", "method": {"name": "r²SCAN, with Löwdin's projections of the states", "program": "our DFT code", "known_error": "In our tests on 61 crystals, our DFT code and VASP agreed within 0.05 eV on a centre and 1 point on a share nine times in ten, but another choice of orbitals often changes a share by 10 to 60% of itself, and typically moves a centre by 0.1 eV, or by 0.3 for an early metal's d and 0.7 for a metal's p."}, "notes": ["Our DFT code projects the states on free atoms' orbitals, made orthogonal by Löwdin's method, and our own script averages over energy, so counts and shares are approximate.", "A shell's centre is the mean energy of the middle 80% of its filled states, over all its element's atoms, and its marks are the means around their 10% and 90% points. Its count includes its share of the bonds, so a formally empty shell has one too.", "Energies are from the Fermi level, and states are counted down to −12 eV, or −17 for Nb 4d, Sb 5s and Sb 5p. A shell may have gaps between its marks, so its centre is a mean and needn't be a level. Weight in a distant band can pull a mark far out, and the centre too.", "Densities of states are of both spins, and are converged to about 5%, except beside narrow peaks and in dips. Those at the Fermi level are averaged over about 0.1 eV, so beside a steep edge they take in its tail.", "The rest of the states lies in shells that aren't named, such as most elements' outer s, or in no orbital, as between the atoms. Most metals' empty p shells aren't projected on, so their neighbours' counts and shares take in part of that weight.", "These states are calculated without spin–orbit coupling, which would split Pt 5d and Sb 5p."], "caution": "The crystal's structure or ground state is in some doubt; see the notes after the results.", "values": {"filled_shells": {"Nb 4d": {"electrons_per_atom": 4.3, "centre_eV": -2.16, "lower_mark_eV": -4.8, "upper_mark_eV": -0.4}, "Pt 5d": {"electrons_per_atom": 8.7, "centre_eV": -4.13, "lower_mark_eV": -4.9, "upper_mark_eV": -2.1}, "Sb 5s": {"electrons_per_atom": 1.3, "centre_eV": -10.96, "lower_mark_eV": -11.2, "upper_mark_eV": -7.4}, "Sb 5p": {"electrons_per_atom": 3.3, "centre_eV": -4.54, "lower_mark_eV": -5.7, "upper_mark_eV": -1.9}}, "states_at_the_fermi_level_per_eV_per_atom": 1.4, "mean_states_per_eV_per_atom_in_ranges_from_the_fermi_level": {"−1.5 to 0 eV": 0.9, "−0.3 to 0 eV": 1.22, "0 to 0.3 eV": 1.26, "0 to 1.5 eV": 0.64}, "shares_at_the_fermi_level_percent": {"Nb 4d": 80, "Pt 5d": 7, "Sb 5p": 3, "the rest": 10}, "states_at_the_fermi_level_per_eV_per_atom_of_its_element": {"Nb 4d": 1.5, "Pt 5d": 0.79, "Sb 5s": 0.039, "Sb 5p": 0.3}}, "structure": {"cell": {"a": 5.23}, "sites": [["Nb", "6f", 0.246, 0, 0.5], ["Pt", "1a", 0, 0, 0], ["Sb", "1b", 0.5, 0.5, 0.5]], "relaxed_in": "r²SCAN", "starting_structure": "a calculated one, made by putting other elements into a structure from the Materials Project or the Crystallography Open Database and relaxing it with the learned potential PET-OMat"}, "ground_state": {"method": "r²SCAN", "program": "our DFT code", "energy_above_hull_meV_per_atom": 78, "magnetic_order": "ferromagnetic", "kind_of_order_is_decided_in_this_method": false}, "notes_on_the_results": {"notes": ["Within 1.5 eV of the Fermi level the density of states, per eV and atom and averaged over about 0.1 eV, is highest (1.45) at +0.05 eV. It stays above half of that from −0.47 to +0.38 eV. Within 1.5 eV of the Fermi level it is lowest (0.41) at +0.85 eV.", "The remaining notes are on the crystal's structure and ground state.", "The magnetic order is undecided, since the lowest states are too close to rank with confidence. DFT often gives a metal weak moments that the real one lacks, so this one's may not be real."]}, "run_times": {"this_property": ["Our DFT code, r²SCAN single point with density of states (8 atoms, 7×7×7 k-mesh, 13×13×13 k-mesh for the density of states, spin-polarised): 25 s on 16 vCPUs (AMD EPYC)."]}}